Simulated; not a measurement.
{"formula": "Zr3O", "space_group": "P6_322", "property": "plasma frequency and Fermi velocity", "method": {"name": "r²SCAN", "program": "The DFT code and BoltzTraP2 26.3.1", "known_error": "In our tests on 28 metals, its plasma frequencies missed the measured ones by 13% in the median and were mostly too high, most of all in the magnets Fe and FeSn, at 1.7 and 2.6 times the measured."}, "notes": ["BoltzTraP2 interpolated the bands from 1836 irreducible k-points. The sums over the Fermi surface are at 300 K, without spin–orbit coupling. The plasma frequency is Drude's, unscreened. All electrons are taken to have one mean free path λ, which isn't calculated. Correlations that make electrons heavier are left out.", "The remaining notes are on the crystal's structure and ground state.", "A real form can lie above another if it is made at high pressure or temperature. DFT can also misrank two forms, as r²SCAN puts rutile above anatase, and hcp Co above bcc."], "values": {"plasma_frequency_eV": 2.41, "rms_fermi_velocity_1e5_m_per_s": 2.31, "resistivity_times_mean_free_path_1e-16_ohm_m2": 21.5, "lowest_plasma_frequency_eV": 1.85, "highest_plasma_frequency_eV": 3.25, "resistivity_times_mean_free_path_along_best_axis_1e-16_ohm_m2": 11.7, "resistivity_times_mean_free_path_along_worst_axis_1e-16_ohm_m2": 36.9}, "structure": {"cell": {"a": 5.651, "c": 5.197}, "sites": [["Zr", "6g", 0.3399, 0, 0], ["O", "2c", "1/3", "2/3", 0.25]], "relaxed_in": "r²SCAN", "starting_structure": "a calculated one from the Materials Project"}, "ground_state": {"method": "r²SCAN", "program": "dft", "energy_above_hull_meV_per_atom": 7, "magnetic_order": "none"}, "notes_on_the_results": {"notes": ["The plasma frequency is 1.85 eV in the ab plane and 3.25 along c, with a root mean square of 2.41.", "The resistivity times λ is 36.9 × 10⁻¹⁶ Ω m² in the ab plane and 11.7 along c, with a harmonic mean of 21.5.", "The remaining notes are on the crystal's structure and ground state.", "The crystal lies 7 meV per atom above another structure of this formula, a measured one (COD 1535864) in space group R-3c."]}, "run_times": {"this_property": ["r²SCAN single point with band energies, 2 runs (8 atoms, 392 k-points): 9 s (bands at 50 k-points) and 14 s (bands at 133 k-points) on 4 vCPUs (AMD EPYC).", "r²SCAN single point with band energies, 7 runs (8 atoms, 392 k-points): from 9 s (bands at 320 k-points) to 76 s (bands at 1,836 k-points) on 16 vCPUs (AMD EPYC), summing to 2.6 min.", "BoltzTraP2, band interpolation and Boltzmann transport, 5 runs (8 atoms, 8 bands): from 3 s (50 irreducible k-points) to 28 s (1,836 irreducible k-points) on 4 vCPUs (AMD EPYC), summing to 48 s.", "Together these used 46 vCPU-minutes."]}}